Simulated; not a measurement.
{"formula": "InTe", "space_group": "R-3m", "property": "band gap", "method": {"name": "HSE06, without phonons or spin–orbit coupling, but for the values that name the coupling", "program": "dft"}, "notes": ["The change that spin–orbit coupling makes to the gap is from HSE06 made self-consistent with it.", "In our tests on 16 gaps under 4 eV, HSE06 with the coupling was 0.2 eV narrower than measured on average, and it can be 1 eV narrower in an ionic crystal.", "Coordinates of k are in the reciprocal axes of the conventional cell."], "values": {"band_gap_eV": 0.96, "gap_type": "direct", "valence_top_at": "zone-boundary point k = (0, 0, 1.5)", "conduction_bottom_at": "zone-boundary point k = (0, 0, 1.5)", "least_direct_gap_eV": 0.96, "band_gap_with_spin_orbit_eV": 0.84, "gap_type_with_spin_orbit": "indirect, but nearly direct", "least_direct_gap_with_spin_orbit_eV": 0.85}, "measured": ["Measured on InTe (I4/mcm): band gap 0.22 eV (polycrystal, optical absorption).", "Measured on InTe (tetragonal TlSe-type, I4/mcm): band gap 0.4 eV (77 K, scanning tunnelling spectroscopy)."], "structure": {"cell": {"a": 4.317, "c": 26.71}, "sites": [["In", "6c", 0, 0, 0.052], ["Te", "6c", 0, 0, 0.2298]], "relaxed_in": "r²SCAN+rVV10", "starting_structure": "a calculated one from the Alexandria database"}, "ground_state": {"method": "r²SCAN+rVV10", "program": "dft", "energy_above_hull_meV_per_atom": 0, "band_gap_eV": 0.61, "band_gap_with_spin_orbit_eV": 0.51, "magnetic_order": "none"}, "notes_on_the_results": {"notes": ["The conduction bands are as low at the zone-boundary point k = (0.5, 0, 0.5), to within 0.01 eV."], "on_the_method": {"known_error": "In our tests on 27 semiconductors to which it gave under 1 eV, HSE06 missed the measured gap by 0.2 eV on average."}}, "run_times": {"this_property": ["HSE06 single point with band energies (4 atoms, 100 k-points, bands at 2 k-points): 11 s on 16 vCPUs (AMD EPYC).", "HSE06 single point (4 atoms, 32 k-points): 5 s on 16 vCPUs (AMD EPYC).", "HSE06+SOC single point (4 atoms, 32 k-points): 22 s on 16 vCPUs (AMD EPYC).", "Together these used 10 vCPU-minutes."]}}